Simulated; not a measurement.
{"formula": "NiPO4", "space_group": "C2", "property": "electric field gradients and quadrupole couplings", "method": {"name": "r²SCAN+U (U = 2.4 eV on Ni)", "program": "our DFT code", "known_error": "In our tests on 74 crystals, none a known magnet or with a U, 83 quadrupole couplings lay typically 10% from the measured ones, but small ones can be far off, and in four salts with nearly degenerate d orbitals Fe's Mössbauer splittings were mostly 1.6 to 3 times too large."}, "notes": ["The gradients are for atoms at rest. Vzz is the tensor's principal value of largest size. A coupling is the size of eQVzz/h, for the isotope's tabulated quadrupole moment Q (Stone, IAEA, INDC(NDS)-0833, 2021). A site's number counts its element's sites in the structure's order.", "The gradient at Ni is less sure than the known error says. In our repeats of gradients over 0.3 × 10²¹ V/m² that passed our other checks, our DFT code's and VASP's sizes differed by over a quarter at 17 of 48 sites of Ni and 12 of 44 of Ir, against 4% of all others.", "The gradients are those of the magnetic state, whose order, uneven filling of the orbitals or slight distortion can give a site a gradient or an asymmetry that the structure's symmetry forbids. Where it makes a site's atoms differ, the largest is given. An NQR line leaves out the hyperfine field of that order, which would split it.", "The remaining notes are on the crystal's structure and ground state.", "r²SCAN+U can choose the wrong magnetic order, or give one to a crystal that really has none."], "caution": "Some of these results are doubtful; see the notes after them.", "values": {"sites": {"Ni": {"Vzz_1e21_V_per_m2": 6.25, "asymmetry": 0.81, "isotope": "61Ni", "quadrupole_coupling_size_MHz": 24.5, "highest_NQR_line_MHz": 13.5}, "P": {"Vzz_1e21_V_per_m2": 0.8, "asymmetry": 0.89}, "O1": {"Vzz_1e21_V_per_m2": 9.05, "asymmetry": 0.69, "Vzz_axis": "at 26° to its shortest bond (to P)", "isotope": "17O", "quadrupole_coupling_size_MHz": 5.6, "highest_NQR_line_MHz": 1.56}, "O2": {"Vzz_1e21_V_per_m2": 9.46, "asymmetry": 1.0, "isotope": "17O", "quadrupole_coupling_size_MHz": 5.86, "highest_NQR_line_MHz": 1.55}}}, "structure": {"cell": {"a": 7.059, "b": 5.557, "c": 5.003, "beta": 130.75}, "sites": [["Ni", "2a", 0, 0, 0], ["P", "2b", 0, 0.3134, 0.5], ["O", "4c", 0.1446, 0.1688, 0.8456], ["O", "4c", 0.2011, 0.4667, 0.5445]], "relaxed_in": "r²SCAN+U (U = 2.4 eV on Ni)", "starting_structure": "a calculated one from the Alexandria database"}, "ground_state": {"method": "r²SCAN+U", "program": "our DFT code", "energy_above_hull_meV_per_atom": 234, "magnetic_order": "ferromagnetic", "kind_of_order_is_decided_in_this_method": false}, "notes_on_the_results": {"notes": ["By Löwdin's projections, O1's p orbital along the axis of Vzz holds 1.55 electrons, and the two across it 1.75 each on average; O2's p orbital along the axis of Vzz holds 1.53 electrons, and the two across it 1.75 each on average. These counts move charge from anions to cations, so they compare only between sites with like neighbours, and to about 0.03 electron. In our tests such counts followed large changes of a gradient, but not always those of about 10%.", "At Ni and P, a coarser mesh of k-points may change the gradient by up to a quarter, or by 0.04 × 10²¹ V/m² where it is small.", "Where the asymmetry is near 1, Vzz's sign and axis say little.", "The remaining notes are on the crystal's structure and ground state.", "Started from a learned potential's guess instead, DFT relaxes the crystal into another form, with space group I-4 and 14.66 Å³ per atom, which is 40 meV per atom lower.", "Another structure of this formula, one from the Materials Project in space group P2_1/m, lies 110 meV per atom below the crystal.", "The gap depends on the magnetic order: on the k-points of the final runs in r²SCAN+U, an order with opposed spins at +8.0 meV per Ni has a gap of about 0.5 eV, where the given order has none.", "The electrons with a U may settle in several states, and this is the lowest that a search found in this cell.", "The crystal comes out as a metal with its U, which suits insulators: a U favours moments, and an order of charges or orbitals that would open a gap can be missed."]}, "run_times": {"this_property": ["Our DFT code, r²SCAN+U single point with electric field gradients, 2 runs (6 atoms, spin-polarised): 84 s (2,548 k-points) and 3.2 min (5,508 k-points) on 16 vCPUs (Intel Xeon).", "Our DFT code, r²SCAN+U single point (6 atoms, 1,440 k-points, spin-polarised): 65 s on 16 vCPUs (Intel Xeon).", "Together these used 92 vCPU-minutes."]}}